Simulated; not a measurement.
{"formula": "Ga3SiCN3", "space_group": "Pm", "property": "phonon spectrum", "method": {"name": "harmonic phonons by finite displacements in r²SCAN", "program": "The DFT code for the forces and phonopy 4.13 for the dynamical matrices, with our own scripts for the force constants, their interpolation and the sums", "known_error": "In our tests of r²SCAN on insulators without moments, the highest optical frequency at Γ, without any longitudinal shift, was typically 1.3% from the measured one (91 crystals) and the entropy at 298 K 1.2% (62), with nine in ten within about 6 and 4%, but one soft polar mode was 30% too low. Those tests had phonopy's usual interpolation, and not this one, which hasn't been tested against measurement. It's least sure for the softest sound waves, which it can make too stiff or too soft, and so for the displacements, above all in layers, chains or molecules."}, "notes": ["The force constants are from frozen waves at 12 distinct wavevectors, on a superlattice that is at least 10 Å across.", "The LO–TO splitting is from Born charges and ε∞ found by perturbation theory with r²SCAN.", "The optical frequencies at Γ are without the shift of the longitudinal modes.", "The sums over the modes are given whether or not the crystal survives to each temperature, and leave out anharmonicity and thermal expansion.", "An instability between the calculated wavevectors could be missed, as could a weak one to a uniform strain.", "The Debye temperature is that of a Debye spectrum with the same mean frequency, and can lie far from the usual one, which rests on the sound waves.", "Wavevectors q are in the reciprocal axes of the conventional cell.", "The remaining notes are on the crystal's structure and ground state.", "The gap in r²SCAN is typically 20 to 30% too narrow, by our tests."], "values": {"has_imaginary_modes": false, "highest_frequency_cm-1": 894, "optical_frequencies_at_gamma_cm-1": [148, 163, 163, 205, 262, 263, 314, 417, 429, 533, 547, 551, 566, 616, 638, 676, 708, 748, 778, 791, 796], "highest_longitudinal_frequency_at_gamma_cm-1": 894, "frequencies_at_zone_boundary_cm-1": {"q = (0, 0, 1/2)": [109, 124, 129, 141, 178, 217, 223, 245, 261, 288, 382, 420, 535, 544, 557, 614, 619, 671, 685, 712, 776, 794, 796, 868], "q = (1/2, 0, 0)": [111, 114, 129, 134, 177, 189, 191, 252, 261, 297, 415, 437, 533, 549, 552, 599, 615, 645, 696, 728, 757, 794, 803, 859], "q = (1/2, 0, 1/2)": [148, 158, 162, 172, 185, 199, 210, 259, 279, 284, 391, 394, 540, 554, 575, 613, 616, 638, 694, 737, 784, 794, 804, 857], "q = (0, 1/2, 1/2)": [149, 156, 189, 204, 208, 237, 241, 291, 320, 408, 425, 489, 577, 591, 603, 604, 616, 692, 709, 711, 741, 747, 751, 841], "q = (1/2, 1/2, 0)": [162, 170, 178, 210, 220, 235, 239, 285, 325, 418, 426, 499, 573, 576, 601, 629, 653, 695, 704, 706, 747, 748, 749, 842], "q = (1/2, 1/2, 1/2)": [172, 173, 177, 178, 181, 209, 243, 251, 347, 431, 434, 507, 578, 585, 608, 616, 627, 667, 708, 708, 734, 752, 758, 831], "q = (0, 1/2, 0)": [184, 199, 202, 206, 235, 242, 263, 267, 295, 401, 420, 473, 585, 601, 609, 624, 643, 701, 705, 709, 739, 747, 753, 848]}, "dispersion_cm-1": {"(ζ, 0, 0)": {"ζ = 0": [0, 0, 0, 148, 163, 163, 205, 262, 263, 315, 417, 447, 533, 551, 553, 599, 616, 652, 686, 736, 758, 787, 796, 870], "ζ = 1/8*": [36, 36, 74, 149, 161, 164, 202, 253, 263, 320, 420, 443, 533, 551, 553, 599, 616, 650, 688, 735, 758, 790, 796, 869], "ζ = 1/4*": [68, 70, 141, 147, 154, 168, 197, 234, 262, 324, 423, 434, 534, 552, 552, 599, 616, 648, 691, 732, 757, 795, 795, 865], "ζ = 3/8*": [96, 98, 138, 143, 174, 181, 199, 229, 261, 313, 417, 436, 534, 550, 552, 599, 616, 645, 694, 729, 757, 795, 801, 861], "ζ = 1/2": [111, 114, 129, 134, 177, 189, 191, 252, 261, 297, 415, 437, 533, 549, 552, 599, 615, 645, 696, 728, 757, 794, 803, 859]}, "(0, ζ, 0)": {"ζ = 0": [0, 0, 0, 148, 163, 163, 205, 262, 267, 314, 417, 429, 533, 547, 566, 604, 638, 653, 676, 707, 748, 778, 791, 894], "ζ = 1/8*": [60, 64, 107, 170, 174, 192, 208, 259, 304, 310, 414, 426, 551, 553, 569, 619, 637, 666, 674, 706, 743, 775, 786, 892], "ζ = 1/4": [114, 122, 187, 199, 210, 217, 231, 252, 291, 384, 411, 422, 562, 579, 587, 627, 653, 667, 690, 704, 736, 767, 772, 882], "ζ = 3/8*": [158, 168, 214, 218, 233, 239, 244, 258, 290, 402, 417, 454, 576, 596, 604, 621, 654, 684, 704, 705, 737, 755, 758, 862], "ζ = 1/2": [184, 199, 202, 206, 235, 242, 263, 267, 295, 401, 420, 473, 585, 601, 609, 624, 643, 701, 705, 709, 739, 747, 753, 848]}, "(0, 0, ζ)": {"ζ = 0": [0, 0, 0, 148, 163, 163, 205, 262, 263, 315, 427, 432, 533, 551, 551, 591, 616, 659, 689, 708, 777, 791, 796, 866], "ζ = 1/8*": [36, 37, 65, 148, 164, 174, 200, 263, 263, 310, 423, 429, 533, 551, 552, 594, 616, 660, 689, 709, 777, 792, 796, 866], "ζ = 1/4*": [69, 70, 125, 145, 169, 180, 204, 263, 263, 300, 409, 426, 535, 549, 554, 604, 615, 664, 688, 710, 776, 793, 796, 867], "ζ = 3/8*": [95, 102, 137, 160, 175, 178, 231, 250, 262, 291, 391, 422, 535, 546, 556, 614, 615, 668, 686, 712, 776, 794, 796, 867], "ζ = 1/2": [109, 124, 129, 141, 178, 217, 223, 245, 261, 288, 382, 420, 535, 544, 557, 614, 619, 671, 685, 712, 776, 794, 796, 868]}}, "density_of_states": {"bin_width_cm-1": 50, "percent_of_modes": [0, 1, 4, 14, 11, 6, 3, 2, 8, 1, 1, 11, 9, 7, 8, 9, 1, 3]}, "mean_frequency_cm-1": 469, "mean_frequency_by_element_cm-1": {"Ga": 240, "Si": 488, "C": 700, "N": 614}, "debye_temperature_of_the_mean_frequency_K": 900, "widest_gap_cm-1": 26, "branch_groups": [{"branches": 12, "range_cm-1": [0, 507], "kinetic_energy_percent": {"Ga": 71, "Si": 17}}, {"branches": 11, "range_cm-1": [533, 806], "kinetic_energy_percent": {"N": 70, "C": 18}}, {"branches": 1, "range_cm-1": [831, 894], "kinetic_energy_percent": {"C": 58, "N": 23, "Si": 18}}], "zero_point_energy_meV_per_atom": 87.2, "vibrational_free_energy_meV_per_atom": {"50 K": 87, "100 K": 86, "200 K": 81, "298 K": 69, "600 K": 3, "1000 K": -138}, "vibrational_entropy_J_per_K_mol_atoms": {"50 K": 0.4, "100 K": 2.6, "200 K": 8.3, "298 K": 14.0, "600 K": 27.6, "1000 K": 39.4}, "isochoric_heat_capacity_J_per_K_mol_atoms": {"50 K": 1.3, "100 K": 5.3, "200 K": 11.8, "298 K": 16.3, "600 K": 22.0, "1000 K": 23.8}, "isochoric_specific_heat_at_298_K_J_per_g_K": 0.449, "mean_on_site_force_constant_N_per_m": {"Ga": 295, "Si": 457, "C": 367, "N": 328}, "rms_displacement_along_one_axis_at_298_K_Å": {"Ga": 0.056, "Si": 0.051, "C": 0.058, "N": 0.059}, "rms_displacement_along_one_axis_at_0_K_Å": {"Ga": 0.035, "Si": 0.039, "C": 0.048, "N": 0.048}, "rms_displacement_by_axis_at_298_K_Å": {"Ga": {"a": 0.056, "b": 0.056, "c": 0.055}, "Si": {"a": 0.051, "b": 0.051, "c": 0.051}, "C": {"a": 0.059, "b": 0.056, "c": 0.059}, "N": {"a": 0.058, "b": 0.06, "c": 0.059}}}, "structure": {"cell": {"a": 5.141, "b": 3.145, "c": 5.457, "beta": 90.33}, "sites": [["Ga", "1a", 0, 0, 0], ["Ga", "1a", 0.4956, 0, 0.6673], ["Ga", "1b", 0.4999, 0.5, 0.1746], ["Si", "1b", 0.9971, 0.5, 0.5007], ["C", "1a", 0.8829, 0, 0.6503], ["N", "1a", 0.3805, 0, 0.0061], ["N", "1b", 0.3446, 0.5, 0.5006], ["N", "1b", 0.8839, 0.5, 0.1908]], "relaxed_in": "r²SCAN", "starting_structure": "a calculated one from the Open Quantum Materials Database"}, "ground_state": {"method": "r²SCAN", "program": "dft", "energy_above_hull_meV_per_atom": 52, "magnetic_order": "none"}, "notes_on_the_results": {"notes": ["For the interpolation, each force constant, apart from the dipoles' part, which is summed by Ewald's method, is shared among its pair's periodic images, with weights that fall as the seventh power of their distance, and the shares are then adjusted to meet Born and Huang's conditions of rotational invariance and zero stress. That leaves the modes at the superlattice's own wavevectors as they were calculated.", "The zone's boundary is listed only where a wave doubles the cell. The softest mode there has 82% of its kinetic energy on Ga and 13% on N, and moves the atoms mostly along b. Ga moves furthest.", "The dispersion's lines are in the reciprocal axes of the conventional cell, and run from Γ up to the wave that doubles the primitive cell. A point with * is interpolated, which is least sure for the lowest branches, and can make a real mode imaginary, or an imaginary one real. At ζ = 0 the longitudinal modes have their shift for that direction."]}, "run_times": {"this_property": ["r²SCAN single point, 33 runs (8 atoms, 256 k-points): 14 to 22 s each on 4 vCPUs (AMD EPYC), summing to 11 min.", "r²SCAN single point, 148 runs: from 6 s (16 atoms, 128 k-points) to 31 s (32 atoms, 64 k-points) on 16 vCPUs, summing to 37 min.", "r²SCAN DFPT permittivity and Born charges with their ground state (8 atoms, 90 k-points, further k-points of its own for the field's response): 9 s on 16 vCPUs (AMD EPYC).", "phonopy, phonon spectrum and thermal properties from given force constants (8 atoms): 3 s on 4 vCPUs (AMD EPYC).", "phonopy, phonon spectrum and thermal properties from given force constants (8 atoms): 14 s on 1 vCPU (Intel Xeon).", "phonopy, phonon density of states from given force constants (8 atoms): 5 s on 1 vCPU (Intel Xeon).", "phonopy, phonon dispersion from given force constants (8 atoms): 1 s on 1 vCPU (Intel Xeon).", "Together these used 11 vCPU-hours."]}}